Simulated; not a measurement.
{"material": "amorphous B₀.₈Ti₀.₂O₁.₆ on GaN", "family": "amorphous insulators on GaN and silicon carbide", "design": {"channel": "GaN", "host": "B", "guest": "Ti", "share": 0.2, "nitrogen": 0}, "what": "one periodic stack of amorphous B₀.₈Ti₀.₂O₁.₆ and GaN(0001), with two interfaces", "formula": "Ga120Ti10B40H18N120O89", "method": "Quenched from the melt with the learned potential PET-MAD, and partly relaxed in r²SCAN with the channel's inner planes held. The barriers use this stack's line-up, HSE06 edges for the channel, and dielectric-dependent PBE0 edges for the vibrating glass. The channel is two mirrored halves, whose backs are capped with hydrogen and face each other across a gap.", "check_against_measurements": {"summary": "Barriers for holes were compared with 18 photoemission values from three groups, mostly of simple oxides on GaN. A change of insulator within one group's values was 0.63 eV off, against 1.03 eV for predicting no change, but among the metal oxides alone it was hardly better than predicting no change. Barriers for electrons failed the same check (1.6 eV off, no better than no change), and oxynitrides, the interface's own dipole and the other properties are unchecked.", "properties": {"barrier for holes": {"bar": "missed, with an error in a change of 0.63 eV, where 0.5 was allowed and predicting no change gives 1.03", "least_change_taken_as_resolved": "0.65 eV"}}, "failed": {"barrier for electrons": "an error in a change of 1.63 eV, against a bar of 0.50 and 1.60 for predicting no change"}}, "known_limit": "Against 12 measured cases on GaN and SiC, ten of this method's conduction edges were within about 0.8 eV, as often high as low. MgO's was about 3 eV too low, and that of an oxide of Al and Ti 1.5 eV too high. So a change in the barrier for electrons between insulators was no better than predicting none.", "caveats": ["By our own rule, a cell is partly crystallised if its cations' strongest Bragg peak is over half a perfect crystal's. Glassy ones have 0.15 to 0.4 of it, and some lie between.", "The hybrid's gaps of these glasses can miss those of real films by about 2 eV either way. Silica's is 9.9 eV against a measured 8.9 (Afanas'ev and Stesmans, 2000), and MgO's barriers on GaN are 2.3 eV for holes and 0.1 for electrons, against a measured 1.2 and 2.8 (Supardan and colleagues, 2019)."], "quench_ps": 13.8, "partly_crystallised": false, "strongest_bragg_peak_of_the_cations": 0.235, "barriers_ev": {"electrons": 2.799, "holes": 1.434}, "r2scan_gap_at_one_k_point_ev": 1.881, "largest_force_left_ev_angstrom": 0.139, "structure_from_learned_potential": {"lattice_angstrom": [[9.567, 5.524, 0.0], [-9.567, 5.524, 0.0], [0.0, 0.0, 48.069]], "sites_fractional": [["Ga", 0.0018, 0.5037, 0.5829], ["Ga", 0.1635, 0.8304, 0.5837], ["Ga", 0.992, 0.9976, 0.5835], ["Ga", 0.1677, 0.3353, 0.581], ["Ga", 0.3292, 0.6633, 0.5834], ["Ga", 0.3237, 0.1659, 0.5849], ["Ga", 0.5006, 0.503, 0.577], ["Ga", 0.6608, 0.8368, 0.5835], ["Ga", 0.4965, 0.9952, 0.5839], ["Ga", 0.6611, 0.3287, 0.584], ["Ga", 0.8306, 0.6658, 0.5849], ["Ga", 0.828, 0.1741, 0.5843], ["N", 0.1677, 0.6679, 0.5689], ["N", 0.3302, 0.0023, 0.5721], ["N", 0.1598, 0.1644, 0.5698], ["N", 0.3337, 0.4996, 0.5684], ["N", 0.4916, 0.828, 0.5692], ["N", 0.4957, 0.3318, 0.5716], ["N", 0.667, 0.6709, 0.5704], ["N", 0.8283, 0.0058, 0.5708], ["N", 0.6597, 0.1654, 0.5696], ["N", 0.8275, 0.4966, 0.5711], ["N", 0.9949, 0.8313, 0.5706], ["N", 0.0011, 0.3361, 0.5705], ["Ga", 0.1673, 0.6672, 0.5293], ["Ga", 0.3331, 0.9998, 0.5305], ["Ga", 0.1655, 0.1656, 0.5294], ["Ga", 0.3324, 0.5007, 0.5281], ["Ga", 0.4987, 0.8325, 0.5295], ["Ga", 0.4997, 0.3313, 0.5293], ["Ga", 0.6689, 0.6695, 0.5291], ["Ga", 0.8328, 0.0015, 0.5301], ["Ga", 0.6659, 0.166, 0.5296], ["Ga", 0.8326, 0.4996, 0.5302], ["Ga", 0.9995, 0.8329, 0.53], ["Ga", 0.9994, 0.3335, 0.5296], ["N", 0.0, 0.5, 0.5163], ["N", 0.1667, 0.8333, 0.5163], ["N", 0.0, 0.0, 0.5163], ["N", 0.1667, 0.3333, 0.5163], ["N", 0.3333, 0.6667, 0.5163], ["N", 0.3333, 0.1667, 0.5163], ["N", 0.5, 0.5, 0.5163], ["N", 0.6667, 0.8333, 0.5163], ["N", 0.5, 0.0, 0.5163], ["N", 0.6667, 0.3333, 0.5163], ["N", 0.8333, 0.6667, 0.5163], ["N", 0.8333, 0.1667, 0.5163], ["Ga", 0.0, 0.5, 0.4756], ["Ga", 0.1667, 0.8333, 0.4756], ["Ga", 0.0, 0.0, 0.4756], ["Ga", 0.1667, 0.3333, 0.4756], ["Ga", 0.3333, 0.6667, 0.4756], ["Ga", 0.3333, 0.1667, 0.4756], ["Ga", 0.5, 0.5, 0.4756], ["Ga", 0.6667, 0.8333, 0.4756], ["Ga", 0.5, 0.0, 0.4756], ["Ga", 0.6667, 0.3333, 0.4756], ["Ga", 0.8333, 0.6667, 0.4756], ["Ga", 0.8333, 0.1667, 0.4756], ["N", 0.1667, 0.6667, 0.4623], ["N", 0.3333, 1.0, 0.4623], ["N", 0.1667, 0.1667, 0.4623], ["N", 0.3333, 0.5, 0.4623], ["N", 0.5, 0.8333, 0.4623], ["N", 0.5, 0.3333, 0.4623], ["N", 0.6667, 0.6667, 0.4623], ["N", 0.8333, 1.0, 0.4623], ["N", 0.6667, 0.1667, 0.4623], ["N", 0.8333, 0.5, 0.4623], ["N", 0.0, 0.8333, 0.4623], ["N", 1.0, 0.3333, 0.4623], ["Ga", 0.1667, 0.6667, 0.4216], ["Ga", 0.3333, 1.0, 0.4216], ["Ga", 0.1667, 0.1667, 0.4216], ["Ga", 0.3333, 0.5, 0.4216], ["Ga", 0.5, 0.8333, 0.4216], ["Ga", 0.5, 0.3333, 0.4216], ["Ga", 0.6667, 0.6667, 0.4216], ["Ga", 0.8333, 1.0, 0.4216], ["Ga", 0.6667, 0.1667, 0.4216], ["Ga", 0.8333, 0.5, 0.4216], ["Ga", 0.0, 0.8333, 0.4216], ["Ga", 1.0, 0.3333, 0.4216], ["N", 0.0, 0.5, 0.4083], ["N", 0.1667, 0.8333, 0.4083], ["N", 0.0, 0.0, 0.4083], ["N", 0.1667, 0.3333, 0.4083], ["N", 0.3333, 0.6667, 0.4083], ["N", 0.3333, 0.1667, 0.4083], ["N", 0.5, 0.5, 0.4083], ["N", 0.6667, 0.8333, 0.4083], ["N", 0.5, 0.0, 0.4083], ["N", 0.6667, 0.3333, 0.4083], ["N", 0.8333, 0.6667, 0.4083], ["N", 0.8333, 0.1667, 0.4083], ["Ga", 0.0, 0.5, 0.3676], ["Ga", 0.1667, 0.8333, 0.3676], ["Ga", 0.0, 0.0, 0.3676], ["Ga", 0.1667, 0.3333, 0.3676], ["Ga", 0.3333, 0.6667, 0.3676], ["Ga", 0.3333, 0.1667, 0.3676], ["Ga", 0.5, 0.5, 0.3676], ["Ga", 0.6667, 0.8333, 0.3676], ["Ga", 0.5, 0.0, 0.3676], ["Ga", 0.6667, 0.3333, 0.3676], ["Ga", 0.8333, 0.6667, 0.3676], ["Ga", 0.8333, 0.1667, 0.3676], ["N", 0.1667, 0.6667, 0.3543], ["N", 0.3333, 1.0, 0.3543], ["N", 0.1667, 0.1667, 0.3543], ["N", 0.3333, 0.5, 0.3543], ["N", 0.5, 0.8333, 0.3543], ["N", 0.5, 0.3333, 0.3543], ["N", 0.6667, 0.6667, 0.3543], ["N", 0.8333, 1.0, 0.3543], ["N", 0.6667, 0.1667, 0.3543], ["N", 0.8333, 0.5, 0.3543], ["N", 0.0, 0.8333, 0.3543], ["N", 1.0, 0.3333, 0.3543], ["H", 0.3333, 1.0, 0.333], ["H", 0.1667, 0.1667, 0.333], ["H", 0.3333, 0.5, 0.333], ["H", 0.5, 0.8333, 0.333], ["H", 0.6667, 0.6667, 0.333], ["H", 0.6667, 0.1667, 0.333], ["H", 0.8333, 0.5, 0.333], ["H", 0.0, 0.8333, 0.333], ["H", 1.0, 0.3333, 0.333], ["Ga", 0.9934, 0.4965, 0.0008], ["Ga", 0.1612, 0.8257, 0.9995], ["Ga", 0.0055, 0.0004, 0.0017], ["Ga", 0.1659, 0.3392, 0.0005], ["Ga", 0.3313, 0.6696, 0.0008], ["Ga", 0.3276, 0.1631, 0.006], ["Ga", 0.495, 0.5018, 0.9987], ["Ga", 0.6643, 0.8308, 0.0018], ["Ga", 0.4989, 0.0, 0.9974], ["Ga", 0.6642, 0.3361, 0.9999], ["Ga", 0.8343, 0.6669, 0.9991], ["Ga", 0.8303, 0.1618, 0.0009], ["N", 0.1597, 0.6612, 0.0143], ["N", 0.3294, 0.9956, 0.0122], ["N", 0.1666, 0.1728, 0.0143], ["N", 0.3307, 0.5029, 0.014], ["N", 0.5003, 0.8377, 0.0136], ["N", 0.4937, 0.3326, 0.0131], ["N", 0.6657, 0.6631, 0.0127], ["N", 0.8361, 0.9982, 0.0136], ["N", 0.6652, 0.1683, 0.0124], ["N", 0.8299, 0.5007, 0.0138], ["N", 0.9984, 0.8298, 0.0141], ["N", 0.9949, 0.3296, 0.014], ["Ga", 0.1655, 0.6654, 0.0542], ["Ga", 0.3331, 0.9975, 0.0541], ["Ga", 0.1657, 0.168, 0.0551], ["Ga", 0.3331, 0.5006, 0.0541], ["Ga", 0.4998, 0.8341, 0.054], ["Ga", 0.5007, 0.3351, 0.0544], ["Ga", 0.667, 0.6657, 0.0537], ["Ga", 0.8338, 0.0, 0.0543], ["Ga", 0.6665, 0.167, 0.0535], ["Ga", 0.8336, 0.5007, 0.054], ["Ga", 0.9996, 0.8318, 0.0542], ["Ga", 0.9994, 0.3332, 0.0542], ["N", 0.0, 0.5, 0.0673], ["N", 0.1667, 0.8333, 0.0673], ["N", 0.0, 0.0, 0.0673], ["N", 0.1667, 0.3333, 0.0673], ["N", 0.3333, 0.6667, 0.0673], ["N", 0.3333, 0.1667, 0.0673], ["N", 0.5, 0.5, 0.0673], ["N", 0.6667, 0.8333, 0.0673], ["N", 0.5, 0.0, 0.0673], ["N", 0.6667, 0.3333, 0.0673], ["N", 0.8333, 0.6667, 0.0673], ["N", 0.8333, 0.1667, 0.0673], ["Ga", 0.0, 0.5, 0.1081], ["Ga", 0.1667, 0.8333, 0.1081], ["Ga", 0.0, 0.0, 0.1081], ["Ga", 0.1667, 0.3333, 0.1081], ["Ga", 0.3333, 0.6667, 0.1081], ["Ga", 0.3333, 0.1667, 0.1081], ["Ga", 0.5, 0.5, 0.1081], ["Ga", 0.6667, 0.8333, 0.1081], ["Ga", 0.5, 0.0, 0.1081], ["Ga", 0.6667, 0.3333, 0.1081], ["Ga", 0.8333, 0.6667, 0.1081], ["Ga", 0.8333, 0.1667, 0.1081], ["N", 0.1667, 0.6667, 0.1214], ["N", 0.3333, 1.0, 0.1214], ["N", 0.1667, 0.1667, 0.1214], ["N", 0.3333, 0.5, 0.1214], ["N", 0.5, 0.8333, 0.1214], ["N", 0.5, 0.3333, 0.1214], ["N", 0.6667, 0.6667, 0.1214], ["N", 0.8333, 1.0, 0.1214], ["N", 0.6667, 0.1667, 0.1214], ["N", 0.8333, 0.5, 0.1214], ["N", 0.0, 0.8333, 0.1214], ["N", 1.0, 0.3333, 0.1214], ["Ga", 0.1667, 0.6667, 0.1621], ["Ga", 0.3333, 1.0, 0.1621], ["Ga", 0.1667, 0.1667, 0.1621], ["Ga", 0.3333, 0.5, 0.1621], ["Ga", 0.5, 0.8333, 0.1621], ["Ga", 0.5, 0.3333, 0.1621], ["Ga", 0.6667, 0.6667, 0.1621], ["Ga", 0.8333, 1.0, 0.1621], ["Ga", 0.6667, 0.1667, 0.1621], ["Ga", 0.8333, 0.5, 0.1621], ["Ga", 0.0, 0.8333, 0.1621], ["Ga", 1.0, 0.3333, 0.1621], ["N", 0.0, 0.5, 0.1754], ["N", 0.1667, 0.8333, 0.1754], ["N", 0.0, 0.0, 0.1754], ["N", 0.1667, 0.3333, 0.1754], ["N", 0.3333, 0.6667, 0.1754], ["N", 0.3333, 0.1667, 0.1754], ["N", 0.5, 0.5, 0.1754], ["N", 0.6667, 0.8333, 0.1754], ["N", 0.5, 0.0, 0.1754], ["N", 0.6667, 0.3333, 0.1754], ["N", 0.8333, 0.6667, 0.1754], ["N", 0.8333, 0.1667, 0.1754], ["Ga", 0.0, 0.5, 0.2161], ["Ga", 0.1667, 0.8333, 0.2161], ["Ga", 0.0, 0.0, 0.2161], ["Ga", 0.1667, 0.3333, 0.2161], ["Ga", 0.3333, 0.6667, 0.2161], ["Ga", 0.3333, 0.1667, 0.2161], ["Ga", 0.5, 0.5, 0.2161], ["Ga", 0.6667, 0.8333, 0.2161], ["Ga", 0.5, 0.0, 0.2161], ["Ga", 0.6667, 0.3333, 0.2161], ["Ga", 0.8333, 0.6667, 0.2161], ["Ga", 0.8333, 0.1667, 0.2161], ["N", 0.1667, 0.6667, 0.2294], ["N", 0.3333, 1.0, 0.2294], ["N", 0.1667, 0.1667, 0.2294], ["N", 0.3333, 0.5, 0.2294], ["N", 0.5, 0.8333, 0.2294], ["N", 0.5, 0.3333, 0.2294], ["N", 0.6667, 0.6667, 0.2294], ["N", 0.8333, 1.0, 0.2294], ["N", 0.6667, 0.1667, 0.2294], ["N", 0.8333, 0.5, 0.2294], ["N", 0.0, 0.8333, 0.2294], ["N", 1.0, 0.3333, 0.2294], ["H", 0.3333, 1.0, 0.2507], ["H", 0.1667, 0.1667, 0.2507], ["H", 0.3333, 0.5, 0.2507], ["H", 0.5, 0.8333, 0.2507], ["H", 0.6667, 0.6667, 0.2507], ["H", 0.6667, 0.1667, 0.2507], ["H", 0.8333, 0.5, 0.2507], ["H", 0.0, 0.8333, 0.2507], ["H", 1.0, 0.3333, 0.2507], ["O", 0.1327, 0.9095, 0.7045], ["O", 0.0085, 0.1753, 0.7899], ["B", 0.5807, 0.9499, 0.8887], ["O", 0.284, 0.0338, 0.8224], ["Ti", 0.7649, 0.9694, 0.9396], ["B", 0.9797, 0.0385, 0.6451], ["O", 0.8806, 0.0106, 0.86], ["O", 0.293, 0.1877, 0.6218], ["O", 0.8894, 0.9222, 0.9278], ["O", 0.1208, 0.9059, 0.9118], ["B", 0.0469, 0.6678, 0.6301], ["B", 0.099, 0.3264, 0.8949], ["B", 0.3597, 0.5955, 0.725], ["O", 0.9597, 0.9739, 0.6204], ["O", 0.649, 0.3987, 0.9652], ["B", 0.2077, 0.2294, 0.6323], ["O", 0.3304, 0.6349, 0.8073], ["B", 0.2572, 0.9471, 0.9059], ["Ti", 0.6788, 0.0975, 0.8349], ["B", 0.6452, 0.2977, 0.7185], ["O", 0.892, 0.8311, 0.7155], ["B", 0.9823, 0.1018, 0.8724], ["O", 0.2894, 0.9251, 0.8797], ["B", 0.4776, 0.0972, 0.6879], ["B", 0.5613, 0.5037, 0.8219], ["B", 0.9546, 0.5359, 0.8088], ["O", 0.9043, 0.7414, 0.791], ["B", 0.9841, 0.3481, 0.8298], ["O", 0.5738, 0.3421, 0.7353], ["O", 0.2127, 0.451, 0.8905], ["O", 0.2442, 0.503, 0.7106], ["O", 0.8451, 0.5469, 0.821], ["Ti", 0.0113, 0.8688, 0.9421], ["B", 0.6151, 0.2945, 0.9022], ["O", 0.084, 0.0026, 0.9676], ["O", 0.016, 0.5423, 0.6197], ["O", 0.5981, 0.7917, 0.7796], ["O", 0.5225, 0.9833, 0.6204], ["B", 0.0263, 0.7469, 0.7843], ["O", 0.5272, 0.1138, 0.8236], ["O", 0.2385, 0.6866, 0.8653], ["O", 0.0328, 0.4908, 0.8276], ["O", 0.5725, 0.5442, 0.7515], ["B", 0.3332, 0.84, 0.8669], ["O", 0.0894, 0.7896, 0.7593], ["O", 0.9168, 0.4588, 0.7837], ["Ti", 0.9001, 0.1519, 0.7602], ["B", 0.1872, 0.4988, 0.6856], ["B", 0.7369, 0.9213, 0.6661], ["O", 0.1367, 0.7967, 0.6208], ["O", 0.9546, 0.3296, 0.7495], ["O", 0.3544, 0.5743, 0.7531], ["O", 0.8069, 0.3639, 0.6595], ["O", 0.1388, 0.3412, 0.9626], ["B", 0.8247, 0.6261, 0.6468], ["B", 0.5719, 0.4636, 0.7304], ["O", 0.5748, 0.1644, 0.7083], ["B", 0.4883, 0.0831, 0.9361], ["O", 0.3053, 0.6072, 0.6199], ["B", 0.2648, 0.1424, 0.8307], ["O", 0.7474, 0.5824, 0.6711], ["O", 0.4979, 0.1545, 0.6617], ["O", 0.731, 0.4226, 0.9074], ["O", 0.4486, 0.8365, 0.8833], ["B", 0.5561, 0.278, 0.6487], ["O", 0.0917, 0.2042, 0.8844], ["O", 0.9543, 0.4552, 0.9631], ["O", 0.2379, 0.7859, 0.7243], ["O", 0.6518, 0.9431, 0.8178], ["O", 0.9607, 0.6582, 0.6531], ["Ti", 0.4881, 0.6025, 0.7778], ["O", 0.3234, 0.7265, 0.9658], ["O", 0.8795, 0.9822, 0.6654], ["O", 0.3493, 0.24, 0.8493], ["O", 0.2193, 0.3582, 0.6202], ["O", 0.5906, 0.1892, 0.9206], ["O", 0.081, 0.6895, 0.8033], ["O", 0.1031, 0.1619, 0.6508], ["O", 0.666, 0.8433, 0.9642], ["O", 0.0818, 0.307, 0.8314], ["B", 0.393, 0.0137, 0.8275], ["O", 0.7047, 0.8681, 0.7251], ["O", 0.5242, 0.0561, 0.9613], ["B", 0.1328, 0.7125, 0.7432], ["O", 0.6411, 0.2919, 0.6241], ["O", 0.5725, 0.4415, 0.8458], ["O", 0.0884, 0.5754, 0.7478], ["O", 0.6142, 0.5758, 0.9273], ["O", 0.6363, 0.0595, 0.871], ["O", 0.3523, 0.0083, 0.927], ["O", 0.7769, 0.6303, 0.6216], ["B", 0.4839, 0.3182, 0.8585], ["Ti", 0.2255, 0.671, 0.825], ["B", 0.8467, 0.9173, 0.7249], ["O", 0.8458, 0.1452, 0.9612], ["O", 0.9325, 0.0476, 0.7354], ["B", 0.5011, 0.5789, 0.9382], ["O", 0.4716, 0.6995, 0.7114], ["O", 0.9646, 0.6687, 0.7086], ["O", 0.3645, 0.9703, 0.6927], ["B", 0.6044, 0.9375, 0.6319], ["O", 0.2049, 0.6835, 0.9234], ["O", 0.4343, 0.6277, 0.921], ["B", 0.0813, 0.2072, 0.814], ["O", 0.5609, 0.4939, 0.7025], ["O", 0.2459, 0.4777, 0.6623], ["O", 0.6359, 0.8421, 0.6203], ["O", 0.536, 0.3849, 0.6574], ["Ti", 0.9076, 0.5081, 0.6873], ["O", 0.782, 0.3879, 0.7129], ["O", 0.8345, 0.244, 0.6196], ["B", 0.658, 0.9228, 0.7896], ["B", 0.6089, 0.7832, 0.7057], ["B", 0.2241, 0.7322, 0.9507], ["B", 0.9969, 0.8052, 0.7098], ["Ti", 0.7336, 0.5202, 0.9386], ["O", 0.6706, 0.9921, 0.6569], ["O", 0.9871, 0.3108, 0.9099], ["O", 0.8452, 0.2596, 0.8307], ["Ti", 0.9857, 0.325, 0.9478], ["O", 0.5219, 0.2701, 0.8812], ["O", 0.6481, 0.9496, 0.9118], ["O", 0.1443, 0.7877, 0.9611], ["O", 0.4512, 0.5302, 0.9638], ["O", 0.3603, 0.8782, 0.8366], ["B", 0.8108, 0.6369, 0.8089], ["O", 0.4463, 0.468, 0.8065], ["O", 0.724, 0.0417, 0.7735], ["Ti", 0.3058, 0.6375, 0.9004], ["O", 0.1493, 0.1377, 0.8202], ["O", 0.865, 0.6867, 0.9592], ["O", 0.0682, 0.5062, 0.6841], ["B", 0.2555, 0.4897, 0.6345], ["B", 0.7731, 0.2977, 0.6353], ["B", 0.9865, 0.4562, 0.7604], ["O", 0.6554, 0.7943, 0.6788], ["B", 0.6102, 0.4864, 0.6772], ["B", 0.2457, 0.8905, 0.7075], ["O", 0.6815, 0.6217, 0.812]]}, "structure_after_r2scan": {"lattice_angstrom": [[9.567, 5.524, 0.0], [-9.567, 5.524, 0.0], [0.0, 0.0, 48.069]], "sites_fractional": [["Ga", 0.0042, 0.5034, 0.5827], ["Ga", 0.1657, 0.8304, 0.5838], ["Ga", 0.9936, 0.9977, 0.5837], ["Ga", 0.1695, 0.3349, 0.5812], ["Ga", 0.3308, 0.663, 0.5835], ["Ga", 0.3259, 0.1657, 0.5851], ["Ga", 0.5018, 0.5028, 0.5775], ["Ga", 0.6625, 0.8367, 0.5839], ["Ga", 0.499, 0.9953, 0.5842], ["Ga", 0.6642, 0.3292, 0.5841], ["Ga", 0.8334, 0.6658, 0.5856], ["Ga", 0.8306, 0.173, 0.584], ["N", 0.17, 0.6682, 0.5688], ["N", 0.3325, 0.0023, 0.5722], ["N", 0.162, 0.1645, 0.5699], ["N", 0.335, 0.4991, 0.5683], ["N", 0.4935, 0.828, 0.5693], ["N", 0.4981, 0.332, 0.5716], ["N", 0.6692, 0.6706, 0.5708], ["N", 0.8299, 0.0049, 0.5705], ["N", 0.6619, 0.1656, 0.5696], ["N", 0.8301, 0.4972, 0.5711], ["N", 0.9971, 0.8318, 0.5708], ["N", 0.0033, 0.3358, 0.5702], ["Ga", 0.1677, 0.6673, 0.5293], ["Ga", 0.3334, 0.9998, 0.5308], ["Ga", 0.1656, 0.1656, 0.5296], ["Ga", 0.3326, 0.5007, 0.5283], ["Ga", 0.4988, 0.8326, 0.5296], ["Ga", 0.4999, 0.3313, 0.5296], ["Ga", 0.6692, 0.6695, 0.5295], ["Ga", 0.833, 0.0013, 0.5302], ["Ga", 0.666, 0.166, 0.5297], ["Ga", 0.8329, 0.4999, 0.5303], ["Ga", 0.9997, 0.8329, 0.5303], ["Ga", 0.9999, 0.3335, 0.5296], ["N", 0.0, 0.5, 0.5163], ["N", 0.1667, 0.8333, 0.5163], ["N", 0.0, 0.0, 0.5163], ["N", 0.1667, 0.3333, 0.5163], ["N", 0.3333, 0.6667, 0.5163], ["N", 0.3333, 0.1667, 0.5163], ["N", 0.5, 0.5, 0.5163], ["N", 0.6667, 0.8333, 0.5163], ["N", 0.5, 0.0, 0.5163], ["N", 0.6667, 0.3333, 0.5163], ["N", 0.8333, 0.6667, 0.5163], ["N", 0.8333, 0.1667, 0.5163], ["Ga", 0.0, 0.5, 0.4756], ["Ga", 0.1667, 0.8333, 0.4756], ["Ga", 0.0, 0.0, 0.4756], ["Ga", 0.1667, 0.3333, 0.4756], ["Ga", 0.3333, 0.6667, 0.4756], ["Ga", 0.3333, 0.1667, 0.4756], ["Ga", 0.5, 0.5, 0.4756], ["Ga", 0.6667, 0.8333, 0.4756], ["Ga", 0.5, 0.0, 0.4756], ["Ga", 0.6667, 0.3333, 0.4756], ["Ga", 0.8333, 0.6667, 0.4756], ["Ga", 0.8333, 0.1667, 0.4756], ["N", 0.1667, 0.6667, 0.4623], ["N", 0.3333, 1.0, 0.4623], ["N", 0.1667, 0.1667, 0.4623], ["N", 0.3333, 0.5, 0.4623], ["N", 0.5, 0.8333, 0.4623], ["N", 0.5, 0.3333, 0.4623], ["N", 0.6667, 0.6667, 0.4623], ["N", 0.8333, 1.0, 0.4623], ["N", 0.6667, 0.1667, 0.4623], ["N", 0.8333, 0.5, 0.4623], ["N", 0.0, 0.8333, 0.4623], ["N", 1.0, 0.3333, 0.4623], ["Ga", 0.1667, 0.6667, 0.4216], ["Ga", 0.3333, 1.0, 0.4216], ["Ga", 0.1667, 0.1667, 0.4216], ["Ga", 0.3333, 0.5, 0.4216], ["Ga", 0.5, 0.8333, 0.4216], ["Ga", 0.5, 0.3333, 0.4216], ["Ga", 0.6667, 0.6667, 0.4216], ["Ga", 0.8333, 1.0, 0.4216], ["Ga", 0.6667, 0.1667, 0.4216], ["Ga", 0.8333, 0.5, 0.4216], ["Ga", 0.0, 0.8333, 0.4216], ["Ga", 1.0, 0.3333, 0.4216], ["N", 0.0, 0.5, 0.4083], ["N", 0.1667, 0.8333, 0.4083], ["N", 0.0, 0.0, 0.4083], ["N", 0.1667, 0.3333, 0.4083], ["N", 0.3333, 0.6667, 0.4083], ["N", 0.3333, 0.1667, 0.4083], ["N", 0.5, 0.5, 0.4083], ["N", 0.6667, 0.8333, 0.4083], ["N", 0.5, 0.0, 0.4083], ["N", 0.6667, 0.3333, 0.4083], ["N", 0.8333, 0.6667, 0.4083], ["N", 0.8333, 0.1667, 0.4083], ["Ga", 0.0, 0.5, 0.3676], ["Ga", 0.1667, 0.8333, 0.3676], ["Ga", 0.0, 0.0, 0.3676], ["Ga", 0.1667, 0.3333, 0.3676], ["Ga", 0.3333, 0.6667, 0.3676], ["Ga", 0.3333, 0.1667, 0.3676], ["Ga", 0.5, 0.5, 0.3676], ["Ga", 0.6667, 0.8333, 0.3676], ["Ga", 0.5, 0.0, 0.3676], ["Ga", 0.6667, 0.3333, 0.3676], ["Ga", 0.8333, 0.6667, 0.3676], ["Ga", 0.8333, 0.1667, 0.3676], ["N", 0.1667, 0.6667, 0.3543], ["N", 0.3333, 1.0, 0.3543], ["N", 0.1667, 0.1667, 0.3543], ["N", 0.3333, 0.5, 0.3543], ["N", 0.5, 0.8333, 0.3543], ["N", 0.5, 0.3333, 0.3543], ["N", 0.6667, 0.6667, 0.3543], ["N", 0.8333, 1.0, 0.3543], ["N", 0.6667, 0.1667, 0.3543], ["N", 0.8333, 0.5, 0.3543], ["N", 0.0, 0.8333, 0.3543], ["N", 1.0, 0.3333, 0.3543], ["H", 0.3333, 1.0, 0.333], ["H", 0.1667, 0.1667, 0.333], ["H", 0.3333, 0.5, 0.333], ["H", 0.5, 0.8333, 0.333], ["H", 0.6667, 0.6667, 0.333], ["H", 0.6667, 0.1667, 0.333], ["H", 0.8333, 0.5, 0.333], ["H", 0.0, 0.8333, 0.333], ["H", 1.0, 0.3333, 0.333], ["Ga", 0.9961, 0.4969, 0.0007], ["Ga", 0.1649, 0.8267, 0.999], ["Ga", 0.0098, 0.0011, 0.0016], ["Ga", 0.1687, 0.3396, 0.0007], ["Ga", 0.3341, 0.6702, 0.0006], ["Ga", 0.3286, 0.1627, 0.005], ["Ga", 0.4986, 0.502, 0.9984], ["Ga", 0.6672, 0.8308, 0.0016], ["Ga", 0.5017, 0.0009, 0.9978], ["Ga", 0.667, 0.3373, 0.9997], ["Ga", 0.8384, 0.6684, 0.9987], ["Ga", 0.8333, 0.1622, 0.0009], ["N", 0.1625, 0.6622, 0.0142], ["N", 0.332, 0.9964, 0.0123], ["N", 0.1688, 0.1733, 0.0146], ["N", 0.3342, 0.5039, 0.0138], ["N", 0.5036, 0.8383, 0.0136], ["N", 0.4956, 0.3322, 0.0128], ["N", 0.6691, 0.6635, 0.0126], ["N", 0.8393, 0.9985, 0.0135], ["N", 0.6685, 0.1695, 0.0125], ["N", 0.833, 0.502, 0.0137], ["N", 0.0021, 0.8305, 0.014], ["N", 0.9975, 0.3304, 0.0141], ["Ga", 0.1657, 0.6656, 0.054], ["Ga", 0.3332, 0.9977, 0.0539], ["Ga", 0.1661, 0.1681, 0.055], ["Ga", 0.3335, 0.5009, 0.0539], ["Ga", 0.5002, 0.8342, 0.0539], ["Ga", 0.5005, 0.3348, 0.054], ["Ga", 0.6675, 0.6657, 0.0535], ["Ga", 0.8343, 1.0, 0.0542], ["Ga", 0.6669, 0.1673, 0.0534], ["Ga", 0.8339, 0.5011, 0.0539], ["Ga", 0.9999, 0.8317, 0.0541], ["Ga", 0.9996, 0.3333, 0.0542], ["N", 0.0, 0.5, 0.0673], ["N", 0.1667, 0.8333, 0.0673], ["N", 0.0, 0.0, 0.0673], ["N", 0.1667, 0.3333, 0.0673], ["N", 0.3333, 0.6667, 0.0673], ["N", 0.3333, 0.1667, 0.0673], ["N", 0.5, 0.5, 0.0673], ["N", 0.6667, 0.8333, 0.0673], ["N", 0.5, 0.0, 0.0673], ["N", 0.6667, 0.3333, 0.0673], ["N", 0.8333, 0.6667, 0.0673], ["N", 0.8333, 0.1667, 0.0673], ["Ga", 0.0, 0.5, 0.1081], ["Ga", 0.1667, 0.8333, 0.1081], ["Ga", 0.0, 0.0, 0.1081], ["Ga", 0.1667, 0.3333, 0.1081], ["Ga", 0.3333, 0.6667, 0.1081], ["Ga", 0.3333, 0.1667, 0.1081], ["Ga", 0.5, 0.5, 0.1081], ["Ga", 0.6667, 0.8333, 0.1081], ["Ga", 0.5, 0.0, 0.1081], ["Ga", 0.6667, 0.3333, 0.1081], ["Ga", 0.8333, 0.6667, 0.1081], ["Ga", 0.8333, 0.1667, 0.1081], ["N", 0.1667, 0.6667, 0.1214], ["N", 0.3333, 1.0, 0.1214], ["N", 0.1667, 0.1667, 0.1214], ["N", 0.3333, 0.5, 0.1214], ["N", 0.5, 0.8333, 0.1214], ["N", 0.5, 0.3333, 0.1214], ["N", 0.6667, 0.6667, 0.1214], ["N", 0.8333, 1.0, 0.1214], ["N", 0.6667, 0.1667, 0.1214], ["N", 0.8333, 0.5, 0.1214], ["N", 0.0, 0.8333, 0.1214], ["N", 1.0, 0.3333, 0.1214], ["Ga", 0.1667, 0.6667, 0.1621], ["Ga", 0.3333, 1.0, 0.1621], ["Ga", 0.1667, 0.1667, 0.1621], ["Ga", 0.3333, 0.5, 0.1621], ["Ga", 0.5, 0.8333, 0.1621], ["Ga", 0.5, 0.3333, 0.1621], ["Ga", 0.6667, 0.6667, 0.1621], ["Ga", 0.8333, 1.0, 0.1621], ["Ga", 0.6667, 0.1667, 0.1621], ["Ga", 0.8333, 0.5, 0.1621], ["Ga", 0.0, 0.8333, 0.1621], ["Ga", 1.0, 0.3333, 0.1621], ["N", 0.0, 0.5, 0.1754], ["N", 0.1667, 0.8333, 0.1754], ["N", 0.0, 0.0, 0.1754], ["N", 0.1667, 0.3333, 0.1754], ["N", 0.3333, 0.6667, 0.1754], ["N", 0.3333, 0.1667, 0.1754], ["N", 0.5, 0.5, 0.1754], ["N", 0.6667, 0.8333, 0.1754], ["N", 0.5, 0.0, 0.1754], ["N", 0.6667, 0.3333, 0.1754], ["N", 0.8333, 0.6667, 0.1754], ["N", 0.8333, 0.1667, 0.1754], ["Ga", 0.0, 0.5, 0.2161], ["Ga", 0.1667, 0.8333, 0.2161], ["Ga", 0.0, 0.0, 0.2161], ["Ga", 0.1667, 0.3333, 0.2161], ["Ga", 0.3333, 0.6667, 0.2161], ["Ga", 0.3333, 0.1667, 0.2161], ["Ga", 0.5, 0.5, 0.2161], ["Ga", 0.6667, 0.8333, 0.2161], ["Ga", 0.5, 0.0, 0.2161], ["Ga", 0.6667, 0.3333, 0.2161], ["Ga", 0.8333, 0.6667, 0.2161], ["Ga", 0.8333, 0.1667, 0.2161], ["N", 0.1667, 0.6667, 0.2294], ["N", 0.3333, 1.0, 0.2294], ["N", 0.1667, 0.1667, 0.2294], ["N", 0.3333, 0.5, 0.2294], ["N", 0.5, 0.8333, 0.2294], ["N", 0.5, 0.3333, 0.2294], ["N", 0.6667, 0.6667, 0.2294], ["N", 0.8333, 1.0, 0.2294], ["N", 0.6667, 0.1667, 0.2294], ["N", 0.8333, 0.5, 0.2294], ["N", 0.0, 0.8333, 0.2294], ["N", 1.0, 0.3333, 0.2294], ["H", 0.3333, 1.0, 0.2507], ["H", 0.1667, 0.1667, 0.2507], ["H", 0.3333, 0.5, 0.2507], ["H", 0.5, 0.8333, 0.2507], ["H", 0.6667, 0.6667, 0.2507], ["H", 0.6667, 0.1667, 0.2507], ["H", 0.8333, 0.5, 0.2507], ["H", 0.0, 0.8333, 0.2507], ["H", 1.0, 0.3333, 0.2507], ["O", 0.1446, 0.8997, 0.703], ["O", 0.0555, 0.1767, 0.7883], ["B", 0.5961, 0.9559, 0.8894], ["O", 0.3312, 0.0417, 0.8211], ["Ti", 0.778, 0.9714, 0.9402], ["B", 0.9846, 0.0425, 0.6457], ["O", 0.8824, 0.0412, 0.8589], ["O", 0.2986, 0.1879, 0.6221], ["O", 0.9066, 0.9297, 0.9284], ["O", 0.1419, 0.9189, 0.9119], ["B", 0.056, 0.6648, 0.6302], ["B", 0.1134, 0.3286, 0.8959], ["B", 0.3805, 0.5845, 0.7265], ["O", 0.9645, 0.9815, 0.6205], ["O", 0.6605, 0.4055, 0.9652], ["B", 0.2132, 0.2293, 0.6327], ["O", 0.3749, 0.6394, 0.8075], ["B", 0.2721, 0.9436, 0.9037], ["Ti", 0.7228, 0.0935, 0.8363], ["B", 0.6741, 0.299, 0.7197], ["O", 0.9044, 0.8164, 0.7148], ["B", 0.9914, 0.1173, 0.8714], ["O", 0.2882, 0.9095, 0.8775], ["B", 0.4934, 0.1042, 0.6883], ["B", 0.6085, 0.5137, 0.8231], ["B", 0.9963, 0.5352, 0.8072], ["O", 0.9486, 0.7465, 0.7916], ["B", 0.0213, 0.3457, 0.8282], ["O", 0.6258, 0.3609, 0.7379], ["O", 0.2277, 0.4517, 0.8921], ["O", 0.2697, 0.4939, 0.7106], ["O", 0.8904, 0.5486, 0.8204], ["Ti", 0.0297, 0.8767, 0.9418], ["B", 0.6352, 0.2966, 0.9033], ["O", 0.1007, 0.0064, 0.9684], ["O", 0.026, 0.54, 0.6193], ["O", 0.6278, 0.7922, 0.7787], ["O", 0.5247, 0.9843, 0.6208], ["B", 0.0667, 0.7479, 0.7834], ["O", 0.5729, 0.1098, 0.8226], ["O", 0.265, 0.6836, 0.8641], ["O", 0.0758, 0.4889, 0.8252], ["O", 0.6064, 0.554, 0.7519], ["B", 0.3531, 0.839, 0.866], ["O", 0.1219, 0.7863, 0.7577], ["O", 0.9561, 0.4599, 0.7822], ["Ti", 0.9418, 0.15, 0.7594], ["B", 0.2133, 0.493, 0.6858], ["B", 0.7405, 0.9219, 0.6665], ["O", 0.1422, 0.7946, 0.6207], ["O", 0.9891, 0.3256, 0.7484], ["O", 0.3718, 0.5568, 0.7544], ["O", 0.822, 0.3667, 0.6586], ["O", 0.1423, 0.3389, 0.9629], ["B", 0.8388, 0.6271, 0.6479], ["B", 0.6054, 0.4696, 0.7316], ["O", 0.5817, 0.1683, 0.71], ["B", 0.5028, 0.0812, 0.9356], ["O", 0.3141, 0.6074, 0.6198], ["B", 0.3031, 0.1427, 0.83], ["O", 0.7606, 0.5862, 0.6719], ["O", 0.5206, 0.1663, 0.6625], ["O", 0.7494, 0.4265, 0.9085], ["O", 0.4635, 0.843, 0.8848], ["B", 0.5705, 0.2862, 0.6488], ["O", 0.1034, 0.2047, 0.8849], ["O", 0.9626, 0.4581, 0.963], ["O", 0.2614, 0.7836, 0.7212], ["O", 0.6882, 0.94, 0.8176], ["O", 0.9733, 0.653, 0.6538], ["Ti", 0.5169, 0.6036, 0.778], ["O", 0.3287, 0.7221, 0.9654], ["O", 0.8834, 0.9856, 0.6656], ["O", 0.3868, 0.2466, 0.8474], ["O", 0.2235, 0.3571, 0.6201], ["O", 0.6105, 0.1952, 0.9227], ["O", 0.1251, 0.6907, 0.8015], ["O", 0.1099, 0.1637, 0.6516], ["O", 0.6779, 0.8406, 0.9641], ["O", 0.1152, 0.2997, 0.8308], ["B", 0.4374, 0.0171, 0.8265], ["O", 0.7294, 0.8709, 0.7243], ["O", 0.5264, 0.0528, 0.9618], ["B", 0.1623, 0.7095, 0.741], ["O", 0.653, 0.298, 0.6238], ["O", 0.6138, 0.446, 0.8469], ["O", 0.1194, 0.5722, 0.745], ["O", 0.6283, 0.5812, 0.9274], ["O", 0.654, 0.0637, 0.8716], ["O", 0.3764, 0.9999, 0.9232], ["O", 0.7929, 0.6356, 0.6226], ["B", 0.518, 0.3219, 0.8583], ["Ti", 0.2641, 0.673, 0.8239], ["B", 0.8691, 0.9115, 0.7238], ["O", 0.852, 0.1456, 0.9617], ["O", 0.963, 0.0407, 0.7339], ["B", 0.5135, 0.5821, 0.9382], ["O", 0.4925, 0.6967, 0.7146], ["O", 0.9826, 0.6574, 0.7082], ["O", 0.3791, 0.9771, 0.6911], ["B", 0.6069, 0.9388, 0.6324], ["O", 0.2146, 0.6856, 0.9227], ["O", 0.4513, 0.6371, 0.9215], ["B", 0.1187, 0.202, 0.8134], ["O", 0.5759, 0.483, 0.7037], ["O", 0.2761, 0.4806, 0.6621], ["O", 0.6406, 0.8455, 0.6205], ["O", 0.55, 0.3931, 0.6568], ["Ti", 0.9313, 0.4982, 0.6873], ["O", 0.8112, 0.3705, 0.7123], ["O", 0.8387, 0.2376, 0.6194], ["B", 0.6945, 0.922, 0.7893], ["B", 0.6257, 0.7826, 0.7066], ["B", 0.234, 0.7338, 0.9499], ["B", 0.0111, 0.7933, 0.7089], ["Ti", 0.748, 0.5266, 0.9387], ["O", 0.6715, 0.9909, 0.6576], ["O", 0.9992, 0.3111, 0.9103], ["O", 0.882, 0.2615, 0.8294], ["Ti", 0.9912, 0.3255, 0.9479], ["O", 0.5443, 0.268, 0.8818], ["O", 0.6634, 0.9562, 0.9129], ["O", 0.1574, 0.7934, 0.9605], ["O", 0.4582, 0.5257, 0.9631], ["O", 0.3943, 0.8794, 0.8366], ["B", 0.8567, 0.6418, 0.8097], ["O", 0.4945, 0.4791, 0.8075], ["O", 0.769, 0.0417, 0.7736], ["Ti", 0.3204, 0.6406, 0.9005], ["O", 0.1794, 0.1272, 0.8211], ["O", 0.8797, 0.6942, 0.9593], ["O", 0.0916, 0.4958, 0.6836], ["B", 0.2697, 0.4905, 0.6344], ["B", 0.7829, 0.2983, 0.6348], ["B", 0.022, 0.4541, 0.7586], ["O", 0.66, 0.794, 0.6788], ["B", 0.625, 0.4885, 0.6778], ["B", 0.2624, 0.8881, 0.7054], ["O", 0.7313, 0.6321, 0.8146]]}, "definitions": "The barrier for holes is the channel's valence edge less the insulator's, and that for electrons is the insulator's conduction edge less the channel's. By our own rule, the glass's valence edge passes over one filled level for every 20 anions, which in oxides usually puts it 0.2 to 0.7 eV under the highest, and with nitrogen can put it further. Its conduction edge passes over up to as many empty levels that are spread over fewer than ten atoms.", "run_times": ["r²SCAN and HSE06 on the channel's crystal (4 atoms): 11 s on 16 vCPUs (Intel Xeon).", "melt, quench and vibrations of the glass with PET-MAD, 6 runs (130 atoms): 1,421 to 1,975 s each on 4 vCPUs (Intel Xeon).", "r²SCAN relaxation of the glass in the DFT code, 6 runs (130 atoms): 247 to 1,695 s each on 16 vCPUs (AMD EPYC, Intel Xeon).", "levels of the glass in the DFT code, once with HSE06 and twice with dielectric-dependent PBE0, 6 runs (130 atoms): 277 to 676 s each on 16 vCPUs (AMD EPYC).", "melt and quench of the insulator on the channel with PET-MAD, 10 runs (307 atoms): 823 to 2,162 s each on 16 vCPUs (AMD EPYC, Intel Xeon).", "r²SCAN relaxation of the stack in the DFT code, 10 runs (397 atoms): 432 to 955 s each on 16 vCPUs (AMD EPYC, Intel Xeon)."]}